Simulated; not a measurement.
{"formula": "Ba2(OH)2IBr", "space_group": "P3m1", "property": "refractive index and optical absorption", "method": {"name": "r²SCAN with spin–orbit coupling, by independent particles, with the shift that would give HSE06's gap without the coupling, and without excitons, local fields or phonons", "program": "dft", "known_error": "In our tests it missed 15 measured gaps of compounds of Tl, Pb or Bi by 0.4 eV on average, mostly too low, and eight refractive indices were 4% too high."}, "notes": ["Each transition is smeared by 0.1 eV, which limits how well an onset is placed.", "The remaining notes are on the crystal's structure and ground state.", "The gap in r²SCAN is typically 20 to 30% too narrow, by our tests.", "With spin–orbit coupling a gap in r²SCAN is usually too narrow, so it needn't be nearer the real one than the gap without."], "structure": {"cell": {"a": 4.507, "c": 11.448}, "sites": [["Ba", "1a", 0, 0, 0], ["Ba", "1b", "1/3", "2/3", 0.4772], ["O", "1c", "2/3", "1/3", 0.4219], ["O", "1c", "2/3", "1/3", 0.9444], ["H", "1c", "2/3", "1/3", 0.3374], ["H", "1c", "2/3", "1/3", 0.8599], ["I", "1a", 0, 0, 0.6893], ["Br", "1b", "1/3", "2/3", 0.1862]], "relaxed_in": "r²SCAN", "starting_structure": "a calculated one from the Open Quantum Materials Database"}, "values": {"refractive_index_at_long_wavelengths": 1.77, "electronic_permittivity": 3.12, "refractive_index_at_589_nm": 1.8, "refractive_index_at_589_nm_by_polarisation": {"across c": 1.79, "along c": 1.82}, "birefringence_at_long_wavelengths": 0.032, "birefringence_at_589_nm": 0.033, "abbe_number": 32, "onset_of_direct_absorption_at_1_per_μm_eV": 5.09, "onset_above_band_gap_eV": 0.66, "onset_of_direct_absorption_at_10_per_μm_eV": 5.62, "direct_absorption_at_589_nm_per_μm": 0, "efficiency_of_an_ideal_solar_cell_0.5_μm_thick_by_direct_absorption_percent": 0.0}, "ground_state": {"method": "r²SCAN", "program": "dft", "energy_above_hull_meV_per_atom": 29, "magnetic_order": "none"}, "notes_on_the_results": {"notes": ["Every transition is moved up by 0.53 eV, which without the coupling would make the least direct gap 4.75 eV, as in HSE06. The coupling narrows r²SCAN's least direct gap by 0.32 eV, to 3.90 eV, which the shift makes 4.44 eV. It narrows r²SCAN's band gap by 0.32 eV, and the same change turns the 4.75 eV in HSE06 into 4.44 eV.", "Direct absorption that is under 1 per μm, but can still matter in a thick piece, begins at the least direct gap of 4.44 eV.", "The polarisations' onsets lie close together: their spread, from where one reaches 1 per μm to where all do, is 0.07 eV.", "Up to 11 eV, the mean ε₂, smoothed by 0.1 eV, has peaks of 5.2 at 7.4 eV, 4.9 at 8.1 eV and 3.1 at 10.2 eV.", "Without the coupling, by the same functional and shift, absorption would reach 1 per μm at 5.41 eV, which is 0.66 eV above its band gap of 4.75 eV; the spread between polarisations would be 0.37 eV; the index at 589 nm would be 1.80; the Abbe number would be 32.6; a film's efficiency would be 0.0%.", "The onsets share the error of HSE06's gap. In our tests on crystals other than halides to which it gave 4 to 6 eV, HSE06 missed 14 measured band gaps by 0.4 eV on average, nearly always too narrow, and 28 edges of absorption by as much, either way."]}, "run_times": {"this_property": ["r²SCAN single point (8 atoms, 50 k-points): 15 s on 4 vCPUs (Intel Xeon).", "HSE06 single point with band energies (8 atoms, 36 k-points, bands at 2 k-points): 28 s on 16 vCPUs (Intel Xeon).", "r²SCAN+SOC single point with band energies (8 atoms, 50 k-points, with a search for the band edges over many further k-points): 9 s on 16 vCPUs (Intel Xeon).", "r²SCAN+SOC single point with independent-particle optics (8 atoms, 144 k-points, 9,216-point k-mesh for the optics, 154 bands): 12 min on 16 vCPUs (Intel Xeon).", "r²SCAN single point with independent-particle optics (8 atoms, 144 k-points, 9,216-point k-mesh for the optics, 77 bands): 1.8 min on 16 vCPUs (Intel Xeon).", "r²SCAN single point with independent-particle optics (8 atoms, 72 k-points, 77 bands, k·p interpolation between the k-points): 68 s on 4 vCPUs (Intel Xeon).", "Together these used 3.9 vCPU-hours."]}}